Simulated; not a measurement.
{"formula": "HoMg2Cu9", "space_group": "P6_3/mmc", "property": "electric field gradients and quadrupole couplings", "method": {"name": "r²SCAN", "program": "our DFT code", "known_error": "In our tests on 74 crystals, 83 quadrupole couplings of various elements lay typically 10% from the measured ones, and within 25% four times in five, though small ones can be far off."}, "notes": ["The gradients are for atoms at rest. Vzz is the tensor's principal value of largest size. A coupling is the size of eQVzz/h, for the isotope's tabulated quadrupole moment Q (Stone, IAEA, INDC(NDS)-0833, 2021). A site's number counts its element's sites in the structure's order.", "In our tests on five metals of lanthanides with 4f in the core, each relaxed in both codes, our DFT code's and VASP's gradients at atoms other than the lanthanide and Pt differed by up to a quarter, and small ones and their asymmetries by more.", "Any hyperfine field from the 4f moments of Ho is left out.", "The remaining notes are on the crystal's structure and ground state.", "Ho is calculated as trivalent, with its 4f electrons held in the core, so their moment and levels are left out. Its PAW file is pslibrary's, regenerated with an added f projector that was set by agreement with VASP."], "caution": "Some of these results are doubtful; see the notes after them.", "values": {"sites": {"Ho": {"Vzz_1e21_V_per_m2": null}, "Mg": {"Vzz_1e21_V_per_m2": 0.04, "asymmetry": 0.0, "isotope": "25Mg", "quadrupole_coupling_size_MHz": 0.207, "highest_NQR_line_MHz": 0.062}, "Cu1": {"Vzz_1e21_V_per_m2": -4.43, "asymmetry": 0.0, "Vzz_axis": "along c", "isotope": "63Cu", "quadrupole_coupling_size_MHz": 23.5, "highest_NQR_line_MHz": 11.8}, "Cu2": {"Vzz_1e21_V_per_m2": -3.84, "asymmetry": 0.0, "Vzz_axis": "along c", "isotope": "63Cu", "quadrupole_coupling_size_MHz": 20.4, "highest_NQR_line_MHz": 10.2}, "Cu3": {"Vzz_1e21_V_per_m2": -4.69, "asymmetry": 0.0, "Vzz_axis": "along c", "isotope": "63Cu", "quadrupole_coupling_size_MHz": 24.9, "highest_NQR_line_MHz": 12.5}, "Cu4": {"Vzz_1e21_V_per_m2": -4.48, "asymmetry": 0.6, "Vzz_axis": "at 39° to its shortest bond (to Cu)", "isotope": "63Cu", "quadrupole_coupling_size_MHz": 23.8, "highest_NQR_line_MHz": 12.6}}}, "structure": {"cell": {"a": 4.948, "c": 16.015}, "sites": [["Ho", "2c", "1/3", "2/3", 0.25], ["Mg", "4f", "1/3", "2/3", 0.0326], ["Cu", "2a", 0, 0, 0], ["Cu", "2b", 0, 0, 0.25], ["Cu", "2d", "1/3", "2/3", 0.75], ["Cu", "12k", 0.1678, 0.3356, 0.6236]], "relaxed_in": "r²SCAN", "starting_structure": "a calculated one from the Materials Project"}, "ground_state": {"method": "r²SCAN", "program": "our DFT code", "energy_above_hull_meV_per_atom": 0, "magnetic_order_without_4f_moments": "none"}, "notes_on_the_results": {"notes": ["In 10²¹ V/m², Vzz comes out as +11.4 (asymmetry 0.00) at Ho. That isn't given as a value, since the 4f electrons are frozen as a round shell, which leaves out their own gradient.", "By Löwdin's projections, Cu1's d orbitals hold 9.81 electrons, and dxy + dx²−y² − (dxz + dyz)/2 − dz² is +0.02, with z along the axis of Vzz; Cu3's d orbitals hold 9.74 electrons, and dxy + dx²−y² − (dxz + dyz)/2 − dz² is +0.01, with z along the axis of Vzz; Cu4's d orbitals hold 9.79 electrons, and dxy + dx²−y² − (dxz + dyz)/2 − dz² is +0.01, with z along the axis of Vzz. These counts move charge from anions to cations, so they compare only between sites with like neighbours, and to about 0.03 electron. A positive imbalance makes Vzz more positive, but uneven p orbitals, which aren't counted, often outweigh it.", "At Mg, a coarser mesh of k-points may change the gradient by up to a quarter, or by 0.04 × 10²¹ V/m² where it is small."]}, "run_times": {"this_property": ["Our DFT code, r²SCAN single point with electric field gradients, 2 runs (24 atoms): 29 s (300 k-points) and 56 s (676 k-points) on 16 vCPUs (Intel Xeon).", "Our DFT code, r²SCAN single point (24 atoms, 400 k-points): 53 s on 16 vCPUs (Intel Xeon).", "Together these used 37 vCPU-minutes."]}}